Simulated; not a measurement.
{"formula": "FeF2", "space_group": "P4_2/mnm", "property": "altermagnetism and spin splitting", "method": {"name": "r²SCAN+U (U = 2.5 eV on Fe)", "program": "dft", "known_error": "Its classing of a given order agreed with a second analysis for all 137 antiferromagnets in our tests, and r²SCAN overstated the largest splitting by 40% in the one metal that we set against photoemission (Yang et al., arXiv:2405.12575)."}, "notes": ["A mean splitting is over a k-mesh with points where symmetry allows no splitting, which in our tests made it typically 5% too low, and can hide most of a small one.", "The search can miss an order that alternates from cell to cell, which would be no altermagnet. In our tests on 166 altermagnets that such a search had put below all other sorts of order, a missed one cut that lead by over 25% in a quarter of them, and lay below the altermagnet in two.", "The remaining notes are on the crystal's structure and ground state.", "In our tests on five chlorides and bromides, the gap in r²SCAN with a U was up to 1.5 eV too narrow. We have tested no fluoride, whose gap may be several eV too narrow.", "r²SCAN+U can choose the wrong magnetic order, or give one to a crystal that really has none."], "caution": "The crystal's structure or ground state is in some doubt; see the notes after the results.", "values": {"is_altermagnet": true, "largest_spin_moment_within_a_sphere_μB": 3.45, "wave_type": "d", "mean_splitting_in_the_top_1_eV_of_filled_states_eV": 0.014, "mean_splitting_in_the_bottom_1_eV_of_empty_states_eV": 0.02, "largest_splitting_in_those_filled_states_eV": 0.059, "is_clearly_below_other_sorts_of_order": true, "best_other_order_less_best_altermagnet_meV_per_magnetic_atom": 8.9}, "measured": ["Measured: ordered moment 3.93 μB (rutile, single crystal, for Fe, high-energy nonresonant magnetic x-ray diffraction).", "Measured: ordered moment 4.05 μB (rutile, powder, for Fe, neutron diffraction).", "Measured: ordered moment 4 μB (for Fe, 23 K)."], "structure": {"cell": {"a": 4.704, "c": 3.322}, "sites": [["Fe", "2a", 0, 0, 0], ["F", "4f", 0.3007, 0.3007, 0]], "relaxed_in": "r²SCAN+U (U = 2.5 eV on Fe)", "starting_structure": "a measured one from the Crystallography Open Database"}, "ground_state": {"method": "r²SCAN+U", "program": "dft", "energy_above_hull_meV_per_atom": 0, "magnetic_order": "antiferromagnetic"}, "notes_on_the_results": {"notes": ["In the calculated order, spins are parallel out to 3.32 Å, and opposed in all of the Fe–Fe pairs at 3.72 Å and in none at 4.70 Å. The real crystal's pattern can be another.", "It is an altermagnet, of d-wave type. No translation or inversion takes one spin's atoms to the other's, but a fourfold screw rotation does. So the two spins' bands are split, with a sign that changes across two surfaces through Γ. Of the orders that were searched, the best that isn't an altermagnet lies 8.9 meV per Fe higher. That compares the best order of each sort on the structure and k-points of the search's rougher runs, and so leaves out what each gains by relaxing.", "The splittings leave out spin–orbit coupling, and are between each band and the same band of the other spin at its k-point. The largest splitting found in the top 1 eV of the filled states is 0.059 eV, between −0.19 and −0.13 eV from the valence top, at a point near k = (0.21, 0.21, 0.07). Bands are paired in order of energy, which understates a splitting where they cross. Here k is in the reciprocal axes of the conventional cell.", "The remaining notes are on the crystal's structure and ground state.", "Only estimates put some other structures of this formula higher, so one may still be lower. They rest partly on a stored DFT result in the DFT code's r²SCAN+U+rVV10, shifted by a fit to the scale of the DFT code's r²SCAN+U, and partly on a structure that a learned potential relaxed, and DFT didn't."]}}